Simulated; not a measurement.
{"formula": "SiC", "space_group": "F-43m", "property": "the elastic constants, and the bulk, shear and Young's moduli", "method": {"name": "small strains, starting from the crystal as relaxed in optB88-vdW", "program": "VASP 6.6.1", "run_in": "optB88-vdW", "as_run": ["VASP strained the relaxed crystal, in optB88-vdW."], "in_general": "The cell is strained slightly along each independent direction, its atoms are relaxed, and the elastic constants are read from the stresses, in the ground state's own method and magnetic order. The moduli are Hill's means for a dense polycrystal at 0 K. They say how a perfect crystal gives at first, and nothing of when it yields or breaks. Our DFT code, VASP or ABINIT gives the forces and stresses, and our own scripts fit the constants to them. Outside our DFT code they also relax the atoms, and they correct VASP's stress for its cutoff."}, "notes": ["VASP strained the relaxed crystal, in optB88-vdW."], "values": {"bulk_modulus_in_GPa": 211, "shear_modulus_in_GPa": 190, "Young's_modulus_in_GPa": 438}, "structure": {"cell": {"a": 4.381}, "sites": [["Si", "4a", 0, 0, 0], ["C", "4c", 0.25, 0.25, 0.25]], "relaxed_in": "optB88-vdW", "starting_structure": "a measured one from the Crystallography Open Database"}, "notes_on_the_results": {"notes": ["Elastic constants in GPa (atoms relaxed under strains of about 1%): C₁₁ = 386, C₁₂ = 123, C₄₄ = 243.", "A polycrystal, by Hill's mean: bulk modulus 211 GPa, shear modulus 190 GPa, Young's modulus 438 GPa, Poisson's ratio 0.15."]}, "run_times": {"this_calculation": ["The learned potential PET-OMat, finite-difference Hessian to precondition DFT's relaxation, 2 runs (2 atoms): 11 s each on 4 vCPUs (AMD EPYC).", "VASP, optB88-vdW relaxation in a fixed cell for the elastic constants, 2 runs (2 atoms, 10×10×10 k-mesh, 2 steps): 26 to 32 s each on 16 vCPUs.", "Together these used 17 vCPU-minutes."]}}